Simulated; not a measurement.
{"title": "A matched pair for the selective deposition of Ru: Ru(EtCp)₂, with BuSH as the inhibitor, on Ru(0001) and on SiOCH", "precursor": "Ru(EtCp)₂ [bis(ethylcyclopentadienyl)ruthenium]", "inhibitor": "BuSH [butanethiol]", "co-reactant": "H₂ [hydrogen]", "series": ["Selective deposition: Ru(EtCp)₂ [bis(ethylcyclopentadienyl)ruthenium], after BuSH [butanethiol], on two surfaces. The first is each member in turn, and the second is methylated amorphous SiO₂ (a model of SiOCH), with 2.8 Si–CH₃ and 1.4 OH per nm²", "Selective deposition: each precursor, after BuSH [butanethiol], on two surfaces. The first is bare Ru(0001), and the second is methylated amorphous SiO₂ (a model of SiOCH), with 2.8 Si–CH₃ and 1.4 OH per nm²", "Selective deposition: Ru(EtCp)₂ [bis(ethylcyclopentadienyl)ruthenium], after each inhibitor, on two surfaces. The first is bare Ru(0001), and the second is methylated amorphous SiO₂ (a model of SiOCH), with 2.8 Si–CH₃ and 1.4 OH per nm²", "Selective deposition: Ru(EtCp)₂ [bis(ethylcyclopentadienyl)ruthenium], after BuSH [butanethiol], on two surfaces. The first is bare Ru(0001), and the second is each member in turn"], "method": "Plane-wave PAW DFT, on periodic slabs. Learned potentials quenched any glass and proposed the poses and paths, and r²SCAN+rVV10 refined the lowest, so it gives the structures, bond lengths and charges. The other functionals' energies are single points on those structures, with hybrids only where the slab has a gap. A lower pose or path may exist, and only a few sorts of first reaction were searched. On a layer those were up to three sorts at what is left of the surface, and one attack on the inhibitor.", "known_errors": "Such calculations failed our test of whether they predict a measured selectivity. A kinetic rule, which we fixed beforehand, turned their energies into a call of growth on one surface, on the other, or with no selectivity. It was right for 22 of 50 published cases (44%), where always saying “no selectivity” is right for 25. Of the 25 selective cases it got 6 and had 3 backwards, and it called 9 of the other 25 selective. Where all the functionals agreed it was right for 19 of 38. On 24 further cases it got 11, as does that same guess. This tests the slabs, the energies and that rule together, and says nothing of any one energy's accuracy. The simpler comparisons of rates that are given here weren't tested themselves, and neither they nor the methods' agreement should be read as a forecast of whether or where a film grows. Each surface is one small, ideal patch, which is taken to stay as it is. A rate is that of the most reactive site that was found, however scarce, so a face with few such sites can seem as reactive as one with many. Steps, grain boundaries, dirt, later reactions, the precursor's decomposition in the gas and the growth of nuclei are left out, so a ratio of first steps' rates isn't a film's selectivity. This method's transition states missed our check against measurements: r²SCAN+rVV10 put 18 of 19, mostly of small molecules on silicon and metals, lower against the gas than experiments do, and was off by 0.38 eV on average (76% of their mean size, or 3.7 decades in a rate at 250 °C), and rev-vdW-DF2 by 0.30 eV (59%). A second check judged r²SCAN+rVV10's mean errors by pass marks that we fixed beforehand. Its measurements are mostly of small molecules, and its desorptions mostly of weakly bound ones, near 200 K. The 55 free-energy barriers to desorption from metals were 22% off, mostly too high, which passes, but is no better than guessing one value for all (rev-vdW-DF2 was 30% off, mostly too low, and misses). Without Au and Ag r²SCAN+rVV10's error is 32%, which would miss. The 31 on bare oxides and graphite were 18% off, which passes (rev-vdW-DF2 was 29% off, and misses). The 20 prefactors of desorption were 1.5 decades off, mostly too high, which only just passes, but is no better than guessing one value for all. The 16 free-energy barriers to a first reaction on metals were 26% off, mostly too low, which misses (rev-vdW-DF2 was 26% off, mostly too low, and misses). The 14 free-energy barriers to a layer's decomposition on metals were 51% off, mostly too high, which misses, and is no better than guessing one value for all (rev-vdW-DF2 was 50% off, and misses). The worst was four times too high, in a perfect layer that left its fragments no free site, and 3 more layers gave no value. The 10 chances that a precursor reacts at a collision were 4.2 decades off, too high in 8, which misses, and is no better than guessing one value for all (rev-vdW-DF2 was 4.0 decades off, too high in 8, and misses). About half of those references are our estimates from the dose that saturates a face, whereas the calculation is for its best site. The 12 chances that H₂ or CH₄ reacts at a collision with a metal were 1.6 decades off, too high in 12, which passes (rev-vdW-DF2 was 1.0 decades off, too high in 10, and passes). The 43 full layers' densities were 27% off, which misses. On metals the outcome was right for 42 of 43 molecules that react on heating, and 18 of 27 that leave whole, which misses. Another 5 of its slowest cases hadn't ended. No rate was checked for a precursor of Mo, Ru or Hf, on a native oxide, or for any precursor on a layer. The SiOCH slab may not be in its lowest form. ", "definitions": "Energies are electronic ones, in eV, with no zero-point term. A binding energy, a top and a reaction energy count from the surface and the molecule apart, and are negative where they lie lower. A reaction's top is its highest saddle, or what stands in for one, and its products may lie higher still. Its barrier is that top above the whole molecule's bound state, as it's given. No barrier was searched between that state and the gas or a path's start, so the desorption barrier is taken as the binding's size. A reaction's values are those of the site where its path was followed, and its product may lie lower at another. A table of the fastest reaction's rates takes each method's own fastest at each temperature. But on a layer each reaction's way in from the gas was followed too, and gives the top where it's the harder step. A layer's loss counts from the intact layer, with any co-reactant apart. It's that of one of the better-held molecules, so a weaker one may go sooner, and the last ones later. A method that has no value for it is given r²SCAN+rVV10's in the fates. Those and the uptakes are a freshly dosed layer's, before any co-reactant. A star marks what is bound to the surface, and ·H a molecule or ligand that has taken up a hydrogen.", "rates": {"about": "Rates are by transition-state theory, from each named method's energies on r²SCAN+rVV10's structures, with a value for each temperature. The spread is the range of the methods' logarithms. rev-vdW-DF2 and optB88-vdW are close kin, so their agreement shows little. Gases are ideal, with their translation, rigid rotation, symmetry number and spin. Calculated vibrations are r²SCAN+rVV10's harmonic ones, of the whole molecule and of the surface's light atoms that it engages. A small imaginary one counts as real, and any under 50 cm⁻¹ is raised to that. Estimated vibrations come from a rule of ours, which turns a gas's rigid motions into soft vibrations and is fitted to calculated ones, so their prefactors are only typical ones. On 919 calculated states, most of them outside that fit, it misses the free energy's thermal part by 12% on average (about 13-fold in a rate at 280 °C), and by far more with bulky ligands, so it's shifted to match a like calculated state where there is one. For a bulky precursor that is bonded or reacting on an insulator's layer, that shift instead comes from fits of ours to how tightly its structure is held, made on about 4,000 calculated states. With each face left out in turn, they miss those states' thermal part by 5% on average (about threefold in a rate at 250 °C). They're less sure in the most crowded states, and at a top that is no saddle. On a conductor's layer the same fits are used, and are less sure, since they were made on insulators. They're corrected there by half of their mean miss on the clean face, for that precursor or else for others. Every site is taken to cover 0.2 nm², to match the calculated one, to ignore its neighbours and to trap each molecule that strikes it while it's empty. Desorption follows from that by detailed balance. “At once” marks a constant over kT/h, about 10¹³ s⁻¹, where this theory fails and no spread is given. A reaction's rate is how fast an unreacted site is converted for good, if that were its only reaction. A product can fall back until its by-product leaves, or until a further step uses it up, which is assumed to take a second. Only the time that a site spends unreacted is counted, so a rate can exceed that step's. A layer's group that leaves as a molecule counts as lost only once it's in the gas. An H atom that splits off an arriving molecule on a metal is assumed not to return. The rate includes the wait for a molecule, so it can't exceed the collisions, and methods that all reach that limit may still differ on the barrier. Tunnelling, other conformers and a weakly bound molecule's free gliding are left out, so the spread isn't the whole error. These are single steps on an ideal face, and not rates of growth.", "celsius": [150, 250, 350], "pressures_Pa": {"precursor": 10, "inhibitor": 100, "co-reactant": 100}}, "surfaces": {"Ru(0001)": {"is": "bare Ru(0001)", "work_function_eV": {"r²SCAN+rVV10": 5.15}}, "SiOCH": {"is": "methylated amorphous SiO₂ (a model of SiOCH), with 2.8 Si–CH₃ and 1.4 OH per nm²", "note": "This is one patch of 1.5 nm² of one glass, whose sites differ from each other and from other patches'. It has strained small rings, and hollows about 5 Å deep. Its methyls are all on top, where a real low-k film also has them inside, and often pores.", "slab's_band_edges_from_the_vacuum_eV": {"r²SCAN+rVV10": {"highest_filled": -7.73, "lowest_empty": -1.43}, "HSE06-D3(BJ)": {"highest_filled": -8.57, "lowest_empty": -1.24}}}}, "precursor_on_the_clean_surfaces": {"Ru(0001)": {"cell": "1.01 nm², 64 atoms before the gas, 3×3 k-points and 510 eV", "doubts": ["Some of these results are doubtful; see the notes after them."], "whole_molecule": {"held_by": "3 bonds between its Ru and the face's Ru and 5 bonds between its C and the face's Ru", "shortest_distances_Å": {"its Ru to the face's Ru": 2.56, "its C to the face's Ru": 2.14}, "its_most_stretched_bond": "Ru–C, by 114%", "bader_charge_of_the_bound_molecule_e": -0.38, "binding_energy_eV": {"r²SCAN+rVV10": -3.15, "rev-vdW-DF2": -2.7, "optB88-vdW": -2.62, "spread": "0.53 eV (17%)"}, "vibrations": "calculated", "desorption": {"log10_prefactor_per_second_at_250_C": 18.1, "log10_rate_constant_per_second": {"r²SCAN+rVV10": [-20.3, -13.0, -8.0], "rev-vdW-DF2": [-15.0, -8.6, -4.3], "optB88-vdW": [-14.0, -7.9, -3.7], "spread": [6.3, 5.1, 4.3]}}}, "fastest_reaction_by_r²SCAN+rVV10_at_250_C": {"equation": "Ru(EtCp)₂ → C₁₄H₁₇Ru* + H*, by C–H scission", "doubts": ["Its top is the highest structure on the lowest way through all that DFT's search calculated, and may be no true saddle.", "Some of these results are doubtful; see the notes after them."], "sort": "scission of one of its C–H bonds", "lengths_at_its_top_Å": {"C–H, parting": 1.44}, "bader_charge_of_the_gas's_atoms_at_its_end_e": -0.59, "reaction_energy_eV": {"r²SCAN+rVV10": -3.94, "rev-vdW-DF2": -3.44, "optB88-vdW": -3.31, "spread": "0.63 eV (16%)"}, "vibrations": "calculated", "log10_prefactor_per_second_at_250_C": 13.0, "notes_on_the_results": {"doubts": ["An approximate top stands in for its transition state, so its rate is rough.", "On its path the molecule comes near its periodic image, so the values include that contact."]}}, "other_reactions": [{"equation": "Ru(EtCp)₂ → Ru(EtCp)* + EtCp*", "no_result": "DFT followed it, but its top, its product or its rate was unsound, so its values are left out. As calculated it wasn't clearly faster than those that are given, though it might be."}], "notes_on_the_results": {"doubts": ["The bound molecule comes within 2.3 Å of its periodic image, so its energy includes that contact.", "The bound molecule has a bond far longer than in the gas (Ru–C, by 114%), so it's only loosely called whole. Its binding, and the barriers that count from it, are those of a molecule that has already opened or partly come apart."]}}, "SiOCH": {"cell": "1.45 nm², 109 atoms before the gas, 1×1 k-points and 540 eV", "whole_molecule": {"held_by": "no bond or hydrogen bond, going by distances", "shortest_distances_Å": {"its C to the face's H": 2.1}, "bader_charge_of_the_bound_molecule_e": 0.03, "binding_energy_eV": {"r²SCAN+rVV10": -0.84, "rev-vdW-DF2": -0.77, "optB88-vdW": -1.1, "HSE06-D3(BJ)": -0.97, "ωB97M-V": -0.9, "spread": "0.33 eV (39%)"}, "vibrations": "calculated", "desorption": {"log10_prefactor_per_second_at_250_C": 17.3, "log10_rate_constant_per_second": {"r²SCAN+rVV10": [8.6, 10.3, 11.4], "rev-vdW-DF2": [9.3, 10.9, 11.9], "optB88-vdW": [5.5, 7.8, 9.3], "HSE06-D3(BJ)": [7.0, 9.0, 10.3], "ωB97M-V": [7.8, 9.6, 10.8], "spread": [3.8, 3.1, 2.6]}}}, "fastest_reaction_by_r²SCAN+rVV10_at_250_C": {"equation": "O–H* + Ru(EtCp)₂ → O–Ru(EtCp)* + EtCpH", "doubts": ["Some of these results are doubtful; see the notes after them."], "sort": "exchange of its EtCp with the face's O–H", "lengths_at_its_top_Å": {"O–H, parting": 1.24, "H–C, forming": 1.35, "Ru–O, forming": 2.17}, "reaction_energy_with_the_by_product_in_the_gas_eV": {"r²SCAN+rVV10": 1.98, "rev-vdW-DF2": 1.89, "optB88-vdW": 1.57, "HSE06-D3(BJ)": 1.96, "ωB97M-V": 2.02, "spread": "0.45 eV (23%)"}, "desorption_barrier_of_the_by_product_eV": {"r²SCAN+rVV10": 1.73, "rev-vdW-DF2": 1.62, "optB88-vdW": 1.71, "HSE06-D3(BJ)": 1.57, "ωB97M-V": 1.57, "spread": "0.16 eV (9%)"}, "vibrations": "calculated", "log10_prefactor_per_second_at_250_C": 12.2, "notes_on_the_results": {"doubts": ["A stretch of its way has no located saddle, and a higher one may lie there."]}}}}, "inhibitor_on_the_clean_surfaces": {"Ru(0001)": {"cell": "1.01 nm², 64 atoms before the gas, 3×3 k-points and 510 eV", "whole_molecule": {"held_by": "2 bonds between its S and the face's Ru", "shortest_distances_Å": {"its S to the face's Ru": 2.3}, "bader_charge_of_the_bound_molecule_e": -0.01, "binding_energy_eV": {"r²SCAN+rVV10": -2.08, "rev-vdW-DF2": -1.77, "optB88-vdW": -1.71, "spread": "0.37 eV (18%)"}, "vibrations": "calculated", "desorption": {"log10_prefactor_per_second_at_250_C": 18.3, "log10_rate_constant_per_second": {"r²SCAN+rVV10": [-5.8, -1.2, 1.9], "rev-vdW-DF2": [-2.1, 1.8, 4.5], "optB88-vdW": [-1.4, 2.4, 4.9], "spread": [4.4, 3.6, 3.0]}}}, "fastest_reaction_by_r²SCAN+rVV10_at_250_C": {"equation": "BuSH → SBu* + H*, by S–H scission", "sort": "scission of its S–H bond", "lengths_at_its_top_Å": {"S–H, parting": 1.4}, "bader_charge_of_the_gas's_atoms_at_its_end_e": -0.54, "reaction_energy_eV": {"r²SCAN+rVV10": -3.55, "rev-vdW-DF2": -3.14, "optB88-vdW": -3.02, "spread": "0.53 eV (15%)"}, "vibrations": "calculated", "log10_prefactor_per_second_at_250_C": 12.3}, "other_reactions": [{"equation": "BuSH → C₄H₉S* + H*, by C–H scission", "doubts": ["Some of these results are doubtful; see the notes after them."], "r²SCAN+rVV10": {"reaction_energy_eV": -2.51}, "notes_on_the_results": {"doubts": ["Its reaction energy is that of a lower form of the product, to which no way was calculated."]}}]}, "SiOCH": {"cell": "1.45 nm², 109 atoms before the gas, 1×1 k-points and 540 eV", "whole_molecule": {"held_by": "1 hydrogen bond between its S and the face's H and 1 hydrogen bond between its H and the face's O", "shortest_distances_Å": {"its S to the face's H": 2.22, "its H to the face's O": 2.27}, "bader_charge_of_the_bound_molecule_e": 0.06, "binding_energy_eV": {"r²SCAN+rVV10": -0.76, "rev-vdW-DF2": -0.75, "optB88-vdW": -0.96, "HSE06-D3(BJ)": -0.87, "ωB97M-V": -0.77, "spread": "0.21 eV (28%)"}, "vibrations": "calculated", "desorption": {"log10_prefactor_per_second_at_250_C": 16.9, "log10_rate_constant_per_second": {"r²SCAN+rVV10": [9.3, 10.8, 11.7], "rev-vdW-DF2": [9.4, 10.8, 11.8], "optB88-vdW": [6.8, 8.8, 10.1], "HSE06-D3(BJ)": [7.9, 9.6, 10.8], "ωB97M-V": [9.1, 10.6, 11.6], "spread": [2.6, 2.0, 1.7]}}}, "fastest_reaction_by_r²SCAN+rVV10_at_250_C": {"equation": "OH* + BuSH → SBu* + H₂O", "sort": "condensation of its S–H with the face's O–H group", "lengths_at_its_top_Å": {"S–H, parting": 1.76, "Si–O, parting": 1.8, "H–O, forming": 1.11, "Si–S, forming": 2.4}, "reaction_energy_with_the_by_product_in_the_gas_eV": {"r²SCAN+rVV10": 0.29, "rev-vdW-DF2": 0.25, "optB88-vdW": 0.14, "HSE06-D3(BJ)": 0.13, "ωB97M-V": 0.24, "spread": "0.16 eV (55%)"}, "desorption_barrier_of_the_by_product_eV": {"r²SCAN+rVV10": 0.32, "rev-vdW-DF2": 0.26, "optB88-vdW": 0.31, "HSE06-D3(BJ)": 0.26, "ωB97M-V": 0.28, "spread": "0.06 eV (19%)"}, "vibrations": "calculated and estimated", "log10_prefactor_per_second_at_250_C": 11.5}, "other_reactions": [{"equation": "BuSH → SBu* + H*, by S–H scission, opening one of the face's Si–O bonds", "r²SCAN+rVV10": {"reaction_energy_eV": -0.4}, "notes_on_the_results": {"doubts": ["At 250 °C its product mostly falls back."]}}]}}, "inhibitor_layers": {"Ru(0001)": {"form": "a layer of C₄H₉S from BuSH, held by S–Ru bonds (BuSH → C₄H₉S* + ½ H₂)", "molecules_in_the_cell": 9, "molecules_per_nm2": 5.7, "height_Å": 7.7, "bonds_to_the_face": {"S–Ru": {"for_each_molecule": 2.8, "mean_Å": 2.37}}, "share_of_the_face_hidden_from_above": 0.99, "widest_opening_from_above_Å": 0.2, "widest_opening_with_one_missing_Å": 2.3, "energy_of_adding_the_first_eV": {"r²SCAN+rVV10": -2.93, "rev-vdW-DF2": -2.64, "optB88-vdW": -2.6, "spread": "0.33 eV (11%)"}, "loss_by_heat": {"equation": "C₄H₉S* → C₄H₉* + S*", "doubts": ["Some of these results are doubtful; see the notes after them."], "reaction_energy_eV": {"r²SCAN+rVV10": 0.16, "rev-vdW-DF2": 0.11, "optB88-vdW": 0.09, "spread": "0.07 eV (44%)"}, "vibrations": "calculated and estimated", "log10_rate_of_crossing_its_top_per_molecule_per_second": {"r²SCAN+rVV10": [4.7, 6.3, 7.4], "rev-vdW-DF2": [5.4, 6.8, 7.8], "optB88-vdW": [5.0, 6.5, 7.6], "spread": [0.7, 0.5, 0.4]}, "notes_on_the_results": {"doubts": ["By r²SCAN+rVV10 at 250 °C its product mostly falls back, so its rate of crossing is an upper limit on its decomposing by this path.", "In C₄H₉S* → C₄H₉* + S* nothing was followed to the gas. Its products were reached by no joined path, and may still lie far above their lowest places. So the molecule may decompose nearly as fast as it crosses that top.", "Its reaction energy is that of a lower form of the product, to which no way was calculated.", "The layer is crowded, in that its weakest molecule gains 1.0 eV less than a lone one in r²SCAN+rVV10. Any one molecule's loss can relieve that, so a fast loss may only thin the layer.", "Some states of C₄H₉S* → C₄H₈ + SH* were found at another of the layer's molecules than its first path, so the atoms that are listed for those may be a bystander's."]}}, "loss_by_H₂": {"equation": "C₄H₉S* + H₂ → BuSH + H*", "doubts": ["Some of these results are doubtful; see the notes after them."], "note": "In r²SCAN+rVV10 its top is crossed far faster than this, and the rate is set by the escape of what leaves.", "reaction_energy_with_the_by_product_adsorbed_eV": {"r²SCAN+rVV10": 0.46, "rev-vdW-DF2": 0.58, "optB88-vdW": 0.65, "spread": "0.19 eV (41%)"}, "reaction_energy_with_the_by_product_in_the_gas_eV": {"r²SCAN+rVV10": 1.57, "rev-vdW-DF2": 1.49, "optB88-vdW": 1.74, "spread": "0.25 eV (16%)"}, "vibrations": "calculated", "log10_rate_per_molecule_per_second": {"r²SCAN+rVV10": [-9.5, -5.2, -2.9], "rev-vdW-DF2": [-7.8, -4.5, -2.4], "optB88-vdW": [-10.8, -6.9, -4.3], "spread": [3.0, 2.4, 1.9]}, "notes_on_the_results": {"doubts": ["Another proposed path, which might be lower, came to nothing in DFT.", "A stretch of its way has no located saddle, and a higher one may lie there.", "Its saddle is very loose, or another motion's.", "This is of H₂'s binding. No bound state of the whole molecule was found.", "The layer is crowded, in that its weakest molecule gains 1.0 eV less than a lone one in r²SCAN+rVV10. Any one molecule's loss can relieve that, so a fast loss may only thin the layer."]}}}, "SiOCH": {"no_layer": "No layer was built, since by r²SCAN+rVV10 the whole molecule leaves within a second even at 100 °C, and no reaction that was found would leave a lasting product within an hour at 1 kPa and up to 400 °C."}}, "precursor_on_a_full_layer": {"Ru(0001)": {"note": "These take the layer as given, though r²SCAN+rVV10 doesn't show it to stay at 150 or 250 or 350 °C.", "not_searched": ["The clean face's reaction Ru(EtCp)₂ → Ru(EtCp)* + EtCp* wasn't searched here."], "whole_molecule": {"held_by": "no bond or hydrogen bond, going by distances", "shortest_distances_Å": {"its H to an inhibitor's H": 2.16}, "height_of_its_Ru_above_the_undisturbed_layer's_highest_heavy_atom_Å": 3.6, "bader_charge_of_the_bound_molecule_e": 0.01, "binding_energy_eV": {"r²SCAN+rVV10": -0.57, "rev-vdW-DF2": -0.49, "optB88-vdW": -0.75, "spread": "0.26 eV (46%)"}, "vibrations": "estimated", "desorption": {"log10_rate_constant_per_second": {"r²SCAN+rVV10": [12.7, "at once", "at once"], "rev-vdW-DF2": ["at once", "at once", "at once"], "optB88-vdW": [10.7, 12.1, 13.1]}}}}}, "comparison": {"about": "These are calculated steps on ideal slabs, and no forecast of whether or where a film grows, even where the methods agree. A rule that we built on such steps called 22 of 50 published cases of selective deposition rightly (44%), where always saying “no selectivity” gets 25. What follows comes from the same states as the rates above. The precursor's uptake is how often an empty site gains it for at least a second. Where the bound molecule stays that long, every collision is assumed to count, less any that a calculated saddle before that state turns back. Otherwise it's the collisions times the chance of its likeliest reaction that leaves its central atom there. It has a range where a product can fall back or carry that atom off, or where the whole molecule, if it ignored its neighbours, would fill most sites but leaves within a second, as the further step that uses that state up takes a second or no time. Where r²SCAN+rVV10 has a by-product leave within that second, its calculated exit is the further step, and gives no range. By our own criterion the inhibitor stays where a lone molecule takes the layer's form within 100 s at 100 Pa, and then can't return to the gas within a second. A form that loses an H to a metal, or an acidic one to a bare metallic nitride's N or a metal's adsorbed O (whose hop to the metal is assumed), stays instead unless it's over 0.2 eV uphill in free energy, with that H adsorbed or gone as H₂ at 0.1 Pa, and always where we lack the H's energy. The layer is then taken to be complete, unless heat removes one of its molecules, or takes one over the top of a scission on a metal (other than a β hydrogen's), within a second, which may only thin it, and the precursor then has no rate. Nor has it where a form that wouldn't last crosses such a top, or loses one of two fragments other than H, sooner than it returns to the gas. Otherwise, where no form stays the surface is taken to be clean, though a few molecules may still break there, and where only another form does, whose layer wasn't calculated, the precursor has no rate. A layer is full by our own cut-off on what a further molecule gains, and a missing molecule's site is as it was before the inhibitor came. Further bonds, cross-links and reactions of a molecule's leftover ligands are left out, and only a few sorts of loss were searched. A form that has given off a by-product is assumed not to return, though on a hydroxylated oxide it might, by taking a neighbouring OH's proton.", "the_inhibitor's_fate": {"Ru(0001)": {"r²SCAN+rVV10": ["thins or decomposes", "thins or decomposes", "thins or decomposes"], "rev-vdW-DF2": ["thins or decomposes", "thins or decomposes", "thins or decomposes"], "optB88-vdW": ["thins or decomposes", "thins or decomposes", "thins or decomposes"]}, "SiOCH": {"r²SCAN+rVV10": ["reacts too slowly to stay", "reacts too slowly to stay", "reacts too slowly to stay"], "rev-vdW-DF2": ["reacts too slowly to stay", "reacts too slowly to stay", "reacts too slowly to stay"], "optB88-vdW": ["reacts too slowly to stay", "reacts too slowly to stay", "reacts too slowly to stay"], "HSE06-D3(BJ)": ["reacts too slowly to stay", "reacts too slowly to stay", "reacts too slowly to stay"], "ωB97M-V": ["reacts too slowly to stay", "reacts too slowly to stay", "reacts too slowly to stay"]}}, "log10_of_the_precursor's_uptake_on_Ru(0001)_over_that_on_SiOCH": {"without the inhibitor": {"r²SCAN+rVV10": ["18.8 to 22.8", 18.6, 15.6], "rev-vdW-DF2": ["19.1 to 22.0", 17.8, 15.0], "optB88-vdW": ["14.4 to 18.1", 14.7, 12.4], "spread": [4.7, 3.9, 3.2]}}, "at_250_C": {"the inhibitor": "By r²SCAN+rVV10, on Ru(0001) the inhibitor thins or decomposes, and on SiOCH it reacts too slowly to stay. On Ru(0001) heat breaks up a better-held molecule of the layer in very roughly 10^-6 s (C₄H₉S* → C₄H₉* + S*, +0.2 eV), though its fragments may rejoin. What that leaves can differ from the calculated gap.", "without the inhibitor": "By r²SCAN+rVV10, on Ru(0001) the precursor binds by 3.2 eV and stays, and is assumed to be taken up at every collision, which is an upper limit, as any barrier on its way in is left out. On Ru(0001) its bound state already has a bond far longer than in the gas, and so is partly reacted. On SiOCH the precursor is taken up by reacting (O–H* + Ru(EtCp)₂ → O–Ru(EtCp)* + EtCpH), at under 10^-10 s⁻¹. On SiOCH part of that reaction's way has no calculated top, so the rate may be too high. Its calculated uptake is at least tenfold faster on Ru(0001) by all 3 methods."}}, "run_times": {"about": "Measured hours of all the calculations that this pair draws on, most of which other records share. A card is a GPU.", "programs": ["dft", "dft", "PET-MAD-S 1.6.0", "dft-python", "simple-dftd3 1.7"], "r²SCAN+rVV10": {"core_hours": 2474.5, "card_hours": 0.3}, "rev-vdW-DF2": {"core_hours": 218.73}, "optB88-vdW": {"core_hours": 267.83}, "HSE06-D3(BJ)": {"core_hours": 0.17, "card_hours": 0.06}, "ωB97M-V": {"core_hours": 0.43, "card_hours": 0.14}, "searches, and other runs": {"core_hours": 823.46, "card_hours": 0.23}}}